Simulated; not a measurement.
{"formula": "SrIn3", "space_group": "Cmcm", "property": "electric field gradients and quadrupole couplings", "method": {"name": "r²SCAN", "program": "dft", "known_error": "In our tests on 74 crystals, 83 quadrupole couplings of various elements lay typically 10% from the measured ones, and within 25% four times in five, though small ones can be far off."}, "notes": ["The gradients are for atoms at rest. Vzz is the tensor's principal value of largest size. A coupling is the size of eQVzz/h, for the isotope's tabulated quadrupole moment Q (Stone, IAEA, INDC(NDS)-0833, 2021). A site's number counts its element's sites in the structure's order.", "Spin–orbit coupling is left out, which can move the gradients at and beside In. In our tests it moved some heavy elements' by next to nothing, and Bi's in Bi₂Se₃ by over half."], "caution": "Some of these results are doubtful; see the notes after them.", "values": {"sites": {"Sr": {"Vzz_1e21_V_per_m2": 0.42, "asymmetry": 0.36, "isotope": "87Sr", "quadrupole_coupling_size_MHz": 3.07, "highest_NQR_line_MHz": 0.506}, "In1": {"Vzz_1e21_V_per_m2": -1.24, "asymmetry": 1.0, "isotope": "115In", "quadrupole_coupling_size_MHz": 23.2, "highest_NQR_line_MHz": 3.54}, "In2": {"Vzz_1e21_V_per_m2": 3.64, "asymmetry": 0.73, "Vzz_axis": "at 12° to its shortest bond (to In)", "isotope": "115In", "quadrupole_coupling_size_MHz": 68.0, "highest_NQR_line_MHz": 10.8}}}, "structure": {"cell": {"a": 6.587, "b": 13.765, "c": 5.079}, "sites": [["Sr", "4c", 0, 0.1982, 0.25], ["In", "4c", 0, 0.6242, 0.25], ["In", "8g", 0.2363, 0.9331, 0.25]], "relaxed_in": "r²SCAN", "starting_structure": "a calculated one from the Alexandria database"}, "ground_state": {"method": "r²SCAN", "program": "dft", "energy_above_hull_meV_per_atom": 37, "magnetic_order": "none"}, "notes_on_the_results": {"notes": ["At In1, a coarser mesh of k-points changes the gradient by 16%.", "At In2, a coarser mesh of k-points changes the gradient by 5%.", "By Löwdin's projections, In1's p orbital along the axis of Vzz holds 0.68 electrons, and the two across it 0.66 each on average; In2's p orbital along the axis of Vzz holds 0.62 electrons, and the two across it 0.66 each on average. These counts move charge from anions to cations, so they compare only between sites with like neighbours, and to about 0.03 electron. In our tests an imbalance of under 0.2 electron followed the gradient poorly.", "At Sr, a coarser mesh of k-points may change the gradient by up to a quarter, or by 0.04 × 10²¹ V/m² where it is small.", "Where the asymmetry is near 1, Vzz's sign and axis say little.", "The remaining notes are on the crystal's structure and ground state.", "Only estimates put some other structures of this formula higher, so one may still be lower. They rest partly on a stored DFT result in the DFT code's r²SCAN+rVV10, shifted by a fit to the scale of the DFT code's r²SCAN, and partly on structures that a learned potential relaxed, and DFT didn't."]}, "run_times": {"this_property": ["r²SCAN single point with electric field gradients, 2 runs (8 atoms): 20 s (880 k-points) and 32 s (1,800 k-points) on 16 vCPUs (Intel Xeon).", "r²SCAN single point (8 atoms, 384 k-points): 52 s on 4 vCPUs (Intel Xeon).", "Together these used 17 vCPU-minutes."]}}